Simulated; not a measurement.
{"formula": "Pd5AuAl6", "space_group": "Cmmm", "property": "Mössbauer parameters", "of": {"nucleus": "197Au"}, "method": {"name": "r²SCAN", "program": "dft", "known_error": "Those of linear gold(I) were 11 to 38% too small, and those of square-planar gold(III) up to 1.9 mm/s off, most of all where the measured one is near zero."}, "notes": ["Spin–orbit coupling is left out, which can move the gradients at and beside Au. In our tests it moved some heavy elements' by next to nothing, and Bi's in Bi₂Se₃ by over half.", "The line was fitted to shifts from −1.47 to +2.45 mm/s, so one outside that range may be further off."], "caution": "Some of these results are doubtful; see the notes after them.", "values": {"sites": {"Au": {"isomer_shift_mm_per_s": null, "quadrupole_splitting_mm_per_s": -0.12}}}, "structure": {"cell": {"a": 4.333, "b": 13.062, "c": 6.144}, "sites": [["Pd", "2a", 0, 0, 0], ["Pd", "4i", 0, 0.3363, 0], ["Pd", "4j", 0, 0.3308, 0.5], ["Au", "2d", 0, 0, 0.5], ["Al", "4l", 0, 0.5, 0.2447], ["Al", "8n", 0, 0.1697, 0.2459]], "relaxed_in": "r²SCAN", "starting_structure": "a calculated one from the Alexandria database"}, "ground_state": {"method": "r²SCAN", "program": "dft", "energy_above_hull_meV_per_atom": 46, "magnetic_order": "none"}, "notes_on_the_results": {"notes": ["The parameters are for atoms at rest. Velocities are for the γ ray of 77.3 keV. The splitting has the sign of eQVzz, for the ground level's tabulated quadrupole moment Q of +547 mb (Stone, IAEA, INDC(NDS)-0833, 2021).", "At Au the isomer shift comes out as +3.42 mm/s.", "At Au, a coarser mesh of k-points changes the quadrupole splitting by 0.09 mm/s.", "So its gradient, in 10²¹ V/m², isn't given as a value: Vzz = −1.01 at 36° to its shortest bond (to Al) and η = 0.75.", "By Löwdin's projections in the DFT code, Au's d orbitals hold 9.57 electrons, and dxy + dx²−y² − (dxz + dyz)/2 − dz² is +0.01, with z along the axis of Vzz. These counts move charge from anions to cations, so they compare only between sites with like neighbours, and to about 0.03 electron. A positive imbalance makes Vzz more positive, but uneven p orbitals, which aren't counted, often outweigh it.", "The isomer shift is against a source in Pt, from the density at the nucleus by a straight line that is fitted to the measured shifts of 12 sites. It misses those by nearly a fifth of their range, so the shift isn't given as a value.", "The remaining notes are on the crystal's structure and ground state.", "The crystal's relaxation began in space group P2/m with 12 atoms in the primitive cell, and ended within 0.03 Å of the higher symmetry of space group Cmmm."]}, "run_times": {"this_property": ["r²SCAN single point with electric field gradients (12 atoms, 1,050 k-points): 95 s on 4 vCPUs (Intel Xeon).", "r²SCAN single point with electric field gradients on a coarser k-mesh as a check (12 atoms, 480 k-points): 87 s on 4 vCPUs (Intel Xeon).", "r²SCAN single point (12 atoms, 480 k-points): 16 s on 16 vCPUs (AMD EPYC).", "Together these used 16 vCPU-minutes."]}}